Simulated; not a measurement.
{"film": "amorphous InGaZnO₄ (cooled at 270 K/ps)", "defect": "one H in an oxygen vacancy", "method": "Plane-wave PAW DFT in VASP 6.6.1, with the potentials In_d, Ga_d_GW, Zn, O and H, at 450 eV, in a periodic amorphous cell of about 72 metal atoms, made self-consistent at the one k-point (¼, ¼, ¼). Each run begins with a rough one in PBEsol, which in a charged cell gives a BRMIX warning, as it starts from neutral atoms. Every run is a single point at a structure that r²SCAN relaxed in our DFT code, in a cell that a learned potential had quenched. A defect's structure is a minimum from a search about one site. It needn't be the lowest there, nor its charge the stable one. The cell has one defect for about 100 O, and a uniform background cancels any charge. Its O are matched to the perfect film's by the least movement, which also names any vacant site, and a distance from the defect is from the nearest of that site and its H. r²SCAN and LAK are meta-GGAs, and HSE06 is a screened hybrid. A quadrupole coupling, as NMR sees it, is C_Q = eQV_zz/h, where V_zz is the largest principal value in size of the electric field gradient at the nucleus, with the atoms at rest and no spin. η is that tensor's asymmetry, from 0 to 1, and near 1 the sign of C_Q means little. Q is 2.85783 for ²H, −25.58 for ¹⁷O, 772 for ¹¹⁵In, 107 for ⁷¹Ga and 122 for ⁶⁷Zn, in mb (Pyykkö, Mol. Phys. 116, 1328, 2018), the last good to 8%. The cores are frozen, so their polarisation is left out. The atoms described are any H, any hydroxyl's O, the nearest metal to any H on metal and, where electrons are trapped, the nearby metal or pair of metals whose spheres gain most s electrons in r²SCAN. Beside an H, those must also match the metals that hold the electrons in our DFT code. If that leaves no O or no metal, the most changed one is added, which is that within 4 Å whose 1s level the defect moves most, up or down. In, Ga and Zn count as bonded to O within 2.65, 2.35 and 2.5 Å, and to H within 2.45, 2.2 and 2.25, and H to O within 1.3.", "film's_making": "The film is modelled by 8 cubic, periodic and stoichiometric cells of 168 atoms, with no surface and no hydrogen of their own. A learned potential cooled each from a melt, at 270 K/ps from 1,900 to 700 K, at no pressure. r²SCAN relaxed the cells to zero pressure, though a cube keeps a shear stress of about 1 GPa, and aged them: it put a vacancy (neutral, and +2) or a proton at each O, or a hydride beside each metal atom, relaxed, undid that and relaxed again, and kept any form that was over 0.04 eV lower with no O–O or metal–metal bond. A wider search can still find lower ones. A sputtered or ALD film isn't made so, and its structure may differ.", "known_errors": "Against PySCF's r²SCAN with all electrons in 11 small molecules, the gradients at In, Ga and Zn were on average 10 to 12% too small with the usual potentials, and 2 to 4% with semicore ones, which free the next s and p shells. With either they were about 4% too small at O, and 3% too large at H. In four cells of amorphous InGaZnO₄, semicore potentials raised In's by 10%, Ga's by 9% and Zn's by 4%. No value here is corrected for that. In five defects' cells with the usual potentials, a cutoff of 600 eV or four k-points moved an element's in r²SCAN by under 1% on average. No larger cell was tried, and no second code has repeated a film.", "lab_check": "Against seven measured couplings of Zn, Ga and O in crystalline oxides and hydroxides, r²SCAN's median miss was 20%, which misses our bar of 15%, LAK's 20% and HSE06's 18%. r²SCAN's were 20 to 26% too small at three Ga, 43% at the one Zn, and up to 17% too large at three O. With semicore potentials, which we tried afterwards, its median miss was 18%. We found none at In or H, or in a film.", "series": "Quadrupole couplings: single H atoms in oxygen vacancies in amorphous InGaZnO₄ (cooled at 270 K/ps)", "cell": {"name": "cell 4, site 79", "atoms_with_no_defect": "In24 Ga24 Zn24 O96", "side_Å": 12.87, "film's_density_g/cm³": 5.75}, "charge": "+1", "hydrogen_is": "H on metal", "metals_about_the_vacant_site_in_the_perfect_film": "InGaZn2", "atoms_within_4_Å_of_the_defect_or_described_below,_by_their_numbers_in_this_cell,_xyz_in_Å": "the vacant site: -0.10 0.05 0.32; H 167: 0.00 0.00 0.00; Zn 61: -1.39 -0.95 0.14; In 13: 0.56 1.15 -1.43; Zn 58: -2.03 1.81 0.67; O 106: 1.66 0.53 2.32; O 165: -1.07 -2.04 1.78; O 113: -1.00 2.56 -0.75; O 81: -3.04 0.25 0.12; O 139: -0.97 0.57 -2.77; O 73: 2.22 -2.04 0.49; O 121: 1.62 -0.53 -2.55; Ga 26: 2.83 -0.44 1.33; O 87: -1.84 -2.61 -0.73; O 161: -1.70 1.85 2.55; In 12: 0.32 1.98 3.08; O 148: 2.40 2.33 -0.61; In 4: 2.60 -2.16 -1.64; O 122: 1.08 3.42 1.70; O 98: 3.92 -0.05 -0.09; Zn 60: -2.02 2.21 -2.55; Zn 67: -1.19 -3.70 0.79; In 15: -0.15 -0.98 -3.86", "about_this_form": ["The film doesn't go back once this defect is undone, so its changes include a lasting rearrangement."], "nuclei": [{"nucleus": "²H of atom 167", "is": "an H on metal", "neighbours_(and_how_many_O_each_metal_has)": "Zn at 1.69 Å (3 O), In at 1.92 Å (5 O); nearest O at 2.84 and 2.90 Å", "C_Q_MHz": {"r²SCAN": 0.058, "LAK": 0.06, "HSE06": 0.06}, "η": {"r²SCAN": 0.25, "LAK": 0.24, "HSE06": 0.24}}, {"nucleus": "¹⁷O of atom 165", "is": "the most changed O within 4 Å", "neighbours_(and_how_many_O_each_metal_has)": "Ga at 1.78 Å (4 O), Zn at 1.94 Å (4 O), Zn at 2.00 Å (3 O)", "from_the_defect_Å": 2.73, "in_the_perfect_film": "Ga at 1.83 Å (4 O), Ga at 1.88 Å (4 O), Zn at 1.97 Å (4 O)", "moved_from_there_Å": 0.57, "in_the_perfect_film_in_r²SCAN": {"C_Q_MHz": 5.98, "η": 0.54}, "C_Q_MHz": {"r²SCAN": 4.33, "LAK": 4.12, "HSE06": 4.41}, "η": {"r²SCAN": 0.63, "LAK": 0.62, "HSE06": 0.67}}, {"nucleus": "⁶⁷Zn of atom 61", "is": "the nearest metal to an H on metal", "neighbours": "O at 1.93, 2.00 and 2.04 Å; H at 1.69 Å; nearest metal Zn at 2.83 Å", "from_the_defect_Å": 1.64, "in_the_perfect_film": "O at 1.88, 1.96, 2.05 and 2.07 Å; nearest metal Zn at 2.75 Å", "moved_from_there_Å": 1.02, "in_the_perfect_film_in_r²SCAN": {"C_Q_MHz": -25.4, "η": 0.34}, "C_Q_MHz": {"r²SCAN": 13.8, "LAK": 14.0, "HSE06": 14.1}, "η": {"r²SCAN": 0.95, "LAK": 0.96, "HSE06": 0.99}}], "other_atoms_within_4_Å": {"columns": "the atom (and its neighbours), its distance from the defect in Å, C_Q in MHz in the perfect film in r²SCAN, the same here in r²SCAN, LAK and HSE06, and η here in r²SCAN", "rows": ["In 13 (5 O and 1 H, was 6 O) 1.92 -149 -95 -97 -96 0.89", "Zn 58 (3 O, was 4 O) 2.63 25.9 49.1 50.0 49.6 0.20", "O 106 (InGa2) 2.71 5.94 5.10 4.70 5.33 0.89", "O 113 (InZn3) 2.84 2.24 2.38 2.26 2.38 0.27", "O 81 (GaZn3) 2.95 -2.84 3.19 3.09 -3.34 0.98", "O 139 (In2Zn, was In2Zn2) 2.99 2.22 4.28 3.92 4.54 0.87", "O 73 (InGa2) 3.05 5.22 4.89 4.63 5.01 0.28", "O 121 (In4, was In3) 3.07 3.67 3.07 2.85 3.25 0.85", "Ga 26 (4 O) 3.14 7.9 -23.6 -23.6 -24.6 0.43", "O 87 (InZn3) 3.28 2.40 2.06 2.00 2.09 0.16", "O 161 (InGaZn) 3.28 5.59 5.88 5.41 6.13 0.14", "In 12 (5 O) 3.39 -116 -118 -117 -124 0.91", "O 148 (In3Ga) 3.40 2.58 2.63 2.49 2.72 0.79", "In 4 (5 O, was 6 O) 3.76 180 190 186 200 0.54", "O 122 (In2Zn2) 3.83 3.31 -2.89 -2.79 -3.02 0.92", "O 98 (Ga2Zn, was InGaZn) 3.92 4.27 4.75 4.48 4.89 0.79", "Zn 60 (4 O) 3.93 22.8 15.7 16.0 15.9 0.59", "Zn 67 (4 O) 3.93 25.9 33.3 33.8 33.8 0.54", "In 15 (6 O) 3.99 292 235 231 248 0.55"]}, "run_times": ["r²SCAN ground state, with core levels and field gradients, in VASP, 2 runs (168 atoms): 701 to 773 s each on 16 vCPUs (AMD EPYC, Intel Xeon).", "LAK ground state, with core levels and field gradients, in VASP (168 atoms): 839 s on 16 vCPUs (Intel Xeon).", "HSE06 ground state, with core levels and field gradients, in VASP (168 atoms): 3,190 s on 16 vCPUs (AMD EPYC)."]}